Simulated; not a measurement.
{"series": "Capture at the (0/-1) level of O_i in monoclinic HfO₂, alone and with a neighbouring defect", "what_changes": "the neighbour", "about": "These values are gathered from the members' own records, and the series may have further members that aren't given here. A pair of members is compared in the methods that have both. The methods disagree on it if two put it in opposite orders, each by more than any stated margin, and it's otherwise too close to tell if one is within that margin. Signs are counted likewise. A percentage is null where the mean size is within the margin. Agreement between methods doesn't show that they're right.", "quantities": [{"quantity": "the level above the valence band, in eV", "methods_and_checks": ["DFT, in supercells of 120 to 224 sites, with the screened hybrid HSE06, r²SCAN with 1/ε∞ of exact exchange (DD-r²SCAN), the middle-range hybrid HISS and plain r²SCAN. Each has its own band edges and its own curves, along the line between the two charges' minima. A small v is a vacancy. HSE06's levels passed their lab check, missing 55 measured ones, mostly in Si, Ge and GaN, by 0.13 eV on average (10% of the gap), while HISS's and r²SCAN's failed it. HSE06's differences within a host missed by 0.14 eV, nearly their own mean size, its only three in oxides were about 0.4 eV too shallow, and no gate oxide or silicon nitride was checked."], "members": [{"member": "O_i", "note": "-1 is never the stable charge. Its own record has further notes.", "HSE06": 2.89, "DD-r²SCAN": 3.2, "HISS": 3.5, "r²SCAN": 1.92}, {"member": "H_i–O_i", "note": "0 is never the stable charge.", "HSE06": 1.62, "DD-r²SCAN": 2.09, "HISS": 2.1}, {"member": "S_O–O_i", "note": "It lies on site 2 of O's 2 kinds (3 Hf at a mean 2.08 Å in the crystal). -1 is never the stable charge if another defect of the same atoms counts at 0. Its own record has further notes. In S_O–O_i(0), S has left its site. In S_O–O_i(-1), S has left its site.", "HSE06": 3.75, "DD-r²SCAN": 4.13, "HISS": 4.39, "r²SCAN": 2.86}, {"member": "W_Hf–O_i", "HSE06": 3.32, "DD-r²SCAN": 3.64, "HISS": 3.66, "r²SCAN": 2.7}]}, {"quantity": "the mean of the two charges' relaxation energies, in eV", "methods_and_checks": ["DFT, in supercells of 120 to 224 sites, with the screened hybrid HSE06, r²SCAN with 1/ε∞ of exact exchange (DD-r²SCAN), the middle-range hybrid HISS and plain r²SCAN. Each has its own band edges and its own curves, along the line between the two charges' minima. A small v is a vacancy. These missed their lab check: 20 in HSE06, mostly in GaN, were too large by 0.17 eV on average (53% of their mean), as an offset and not a factor, though changes within a host were good to 28%."], "members": [{"member": "O_i", "note": "-1 is never the stable charge. Its own record has further notes. HSE06's, DD-r²SCAN's, HISS's and r²SCAN's rest on an extended curve.", "HSE06": 3.43, "DD-r²SCAN": 3.51, "HISS": 3.84, "r²SCAN": 2.77}, {"member": "H_i–O_i", "note": "0 is never the stable charge. r²SCAN's rests on an extended curve.", "HSE06": 1.59, "DD-r²SCAN": 1.66, "HISS": 1.74, "r²SCAN": 1.37}, {"member": "S_O–O_i", "note": "It lies on site 2 of O's 2 kinds (3 Hf at a mean 2.08 Å in the crystal). -1 is never the stable charge if another defect of the same atoms counts at 0. Its own record has further notes. In S_O–O_i(0), S has left its site. In S_O–O_i(-1), S has left its site.", "HSE06": 1.9, "DD-r²SCAN": 1.98, "HISS": 2.09, "r²SCAN": 1.73}, {"member": "W_Hf–O_i", "HSE06": 0.95, "DD-r²SCAN": 0.99, "HISS": 1.03, "r²SCAN": 0.87}], "agreement": {"margin": 0.03, "all methods": {"on_each_member's_sign": {"agree": 4, "disagree": 0}, "on_each_pair's_order": {"agree": 6, "disagree": 0}}, "DD-r²SCAN against HSE06": {"on_each_member's_sign": {"agree": 4, "disagree": 0}, "on_each_pair's_order": {"agree": 6, "disagree": 0}, "mean_difference": 0.0675, "mean_absolute_difference_as_percent_of_the_mean_size": 3.4, "mean_absolute_difference_in_changes_between_members_as_percent_of_their_mean_size": 1.7}, "HISS against HSE06": {"on_each_member's_sign": {"agree": 4, "disagree": 0}, "on_each_pair's_order": {"agree": 6, "disagree": 0}, "mean_difference": 0.207, "mean_absolute_difference_as_percent_of_the_mean_size": 10.5, "mean_absolute_difference_in_changes_between_members_as_percent_of_their_mean_size": 13.3}, "r²SCAN against HSE06": {"on_each_member's_sign": {"agree": 4, "disagree": 0}, "on_each_pair's_order": {"agree": 6, "disagree": 0}, "mean_difference": -0.282, "mean_absolute_difference_as_percent_of_the_mean_size": 14.4, "mean_absolute_difference_in_changes_between_members_as_percent_of_their_mean_size": 23.1}}}, {"quantity": "the classical barrier to capturing an electron, in eV, where the level is in the gap and the curves give one under 2.5", "methods_and_checks": ["DFT, in supercells of 120 to 224 sites, with the screened hybrid HSE06, r²SCAN with 1/ε∞ of exact exchange (DD-r²SCAN), the middle-range hybrid HISS and plain r²SCAN. Each has its own band edges and its own curves, along the line between the two charges' minima. A small v is a vacancy. These missed their lab check: half of 16 in HSE06 were 0.12 to 2.3 eV where the measured activation energy is under 0.09, so a high one doesn't show that the real capture is slow."], "members": [{"member": "O_i", "note": "-1 is never the stable charge. Its own record has further notes. HSE06's and DD-r²SCAN's rest on an extended curve.", "DD-r²SCAN": 0.04, "r²SCAN": 0.07}, {"member": "H_i–O_i", "note": "0 is never the stable charge."}, {"member": "S_O–O_i", "note": "It lies on site 2 of O's 2 kinds (3 Hf at a mean 2.08 Å in the crystal). -1 is never the stable charge if another defect of the same atoms counts at 0. Its own record has further notes. In S_O–O_i(0), S has left its site. In S_O–O_i(-1), S has left its site. r²SCAN's rests on an extended curve.", "HSE06": 0.02, "HISS": 0.02, "r²SCAN": 0.0}, {"member": "W_Hf–O_i", "note": "r²SCAN's rests on an extended curve."}]}, {"quantity": "the classical barrier to capturing a hole, in eV, where the level is in the gap and the curves give one under 2.5", "methods_and_checks": ["DFT, in supercells of 120 to 224 sites, with the screened hybrid HSE06, r²SCAN with 1/ε∞ of exact exchange (DD-r²SCAN), the middle-range hybrid HISS and plain r²SCAN. Each has its own band edges and its own curves, along the line between the two charges' minima. A small v is a vacancy. These missed their lab check: half of 16 in HSE06 were 0.12 to 2.3 eV where the measured activation energy is under 0.09, so a high one doesn't show that the real capture is slow."], "members": [{"member": "O_i", "note": "-1 is never the stable charge. Its own record has further notes.", "HSE06": 0.0, "DD-r²SCAN": 0.01, "HISS": 0.0, "r²SCAN": 0.03}, {"member": "H_i–O_i", "note": "0 is never the stable charge. HSE06's, DD-r²SCAN's, HISS's and r²SCAN's rest on an extended curve.", "HSE06": 0.01, "DD-r²SCAN": 0.07, "HISS": 0.04, "r²SCAN": 0.01}, {"member": "S_O–O_i", "note": "It lies on site 2 of O's 2 kinds (3 Hf at a mean 2.08 Å in the crystal). -1 is never the stable charge if another defect of the same atoms counts at 0. Its own record has further notes. In S_O–O_i(0), S has left its site. In S_O–O_i(-1), S has left its site."}, {"member": "W_Hf–O_i"}]}]}